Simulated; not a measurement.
{"formula": "LiNiInF6", "space_group": "P4_2nm", "property": "band gap", "method": {"name": "HSE06, without phonons or spin–orbit coupling", "program": "dft", "known_error": "In our tests on 44 magnetic insulators of 3d metals, HSE06 missed the measured gap, mostly an edge of absorption, by 0.7 eV on average, and was usually too wide."}, "notes": ["Whether the gap is direct is judged in the zone of the magnetic cell, which is twice as large as the crystal's primitive cell and folds its bands.", "Excitations within a partly filled d shell can absorb light far below this gap.", "HSE06 with spin–orbit coupling isn't set up here for magnets.", "Spin–orbit coupling, which is left out, may change this gap.", "The remaining notes are on the crystal's structure and ground state.", "r²SCAN+U can choose the wrong magnetic order, or give one to a crystal that really has none."], "values": {"band_gap_eV": 5.63, "gap_type": "indirect, but nearly direct", "least_direct_gap_eV": 5.65, "band_gap_with_spin_orbit_eV": null, "sizes_of_the_largest_moments_within_atomic_spheres_μB": {"Ni": 1.77}}, "structure": {"cell": {"a": 4.749, "c": 9.387}, "sites": [["Li", "2a", 0, 0, 0], ["Ni", "2a", 0, 0, 0.3312], ["In", "2a", 0, 0, 0.6658], ["F", "4c", 0.1908, 0.1908, 0.1667], ["F", "4c", 0.1976, 0.1976, 0.4938], ["F", "4c", 0.2018, 0.2018, 0.8339]], "relaxed_in": "r²SCAN+U (U = 2.4 eV on Ni)", "starting_structure": "a calculated one from the Alexandria database"}, "ground_state": {"method": "r²SCAN+U", "program": "dft", "energy_above_hull_meV_per_atom": 8, "band_gap_eV": 4.69, "magnetic_order": "antiferromagnetic"}, "run_times": {"this_property": ["HSE06 single point with band energies (36 atoms, 12 k-points, bands at 5 k-points, spin-polarised): 76 s on 16 vCPUs (AMD EPYC)."]}}